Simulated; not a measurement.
{"what": "The passage of one Pt atom through graphene with a six-atom hole (one ring) whose 6 rim atoms each carry one H.", "series": ["Metals through graphene with a six-atom hole (one ring) whose 6 rim atoms each carry one H (the metal changes)", "Pt through openings in graphene (the opening changes)", "Pt through sheets with a six-atom hole (one ring) whose 6 rim atoms each carry one H (the sheet changes)"], "method": "Plane-wave PAW DFT in our DFT code, with a smooth cutoff about 570 eV, Gaussian smearing of 0.05 eV, a dipole correction and a search for lower electronic states at each minimum and top. Structures, and every value that names no other method, are from r²SCAN+rVV10 on a shifted 2×2 k-mesh, at its own lattice constant. The values of HSE06+rVV10, rev-vdW-DF2, RPBE are single points at those structures, and not their own minima or saddles. HSE06's rVV10 has our DFT code's own fitted damping. RPBE has no dispersion. Each value under energies includes the change that r²SCAN+rVV10 gave on a shifted 4×4 k-mesh. The periodic cell is neutral, with one guest, and the sheet free-standing, with no substrate, metal film or field. Energies are static, with no zero-point or thermal terms, and with collinear spin and no spin–orbit coupling.", "search": "The learned potential PET-MAD-S 1.6 proposed the structures: it dropped the atom on up to ten spots of each face (or of one, where they're alike) and put it at 16 random places in the sheet, all within 3.4 Å of the defect's middle, and relaxed 1 way through, of which 1 had its minima relaxed in DFT. The minima and tops given here were then relaxed in r²SCAN+rVV10, with every atom free and the cell fixed, the tops by a climbing elastic band. The atom was also dropped into the widest channel in r²SCAN+rVV10 itself. The path is the lowest over all those hops, which may be joined through copies by symmetry. Hops that looked far lower than the highest weren't climbed. No path was tried on which the atom stays behind in place of one of the sheet's, so a lower route may exist.", "lab_check": "The barriers are unchecked, as we found no measured one for a metal's passage through a known opening. Against related measurements, mostly on supported sheets or bulk crystals, r²SCAN+rVV10 missed two of our marks. Taking a top under the free atom's energy plus 0.3 eV as passable, it gave 4 of 5 reported outcomes (3 of them inferred with DFT's help), but not the only one that was blocked, Au at bilayer silica. For K on graphene it gave a binding 46% (0.46 eV) stronger, and a height just over 7% lower, than those on graphite, against marks of 25% and 7%. It met our marks on 6 bond lengths in graphene's holes (1.2% off on average; 4 are EXAFS fits of N-doped carbon powders) and on adatoms' sites and magnetism (5 of 6 right, but not Co's site).", "known_errors": "The search can miss a lower path or minimum. A second one, with other random starts and twice the effort, moved 5 of 58 random cases' barriers by over 0.1 eV: one down by 0.4 eV (53%), and four up by 8 to 14%. Another learned potential led DFT to a barrier over 0.1 eV lower in 2 of 27 (by 4 to 5%), and to such a deeper minimum in 1 of 28 (by 7% of its binding). Cells about twice as large moved 10 barriers by 0.05 eV on average (1.5% of their mean, but 45% of the smallest), and their binding energies by up to 7%, though the cases that depend most on the k-mesh weren't among them. In 4 cases VASP, on the same structures, differed by up to 0.02 eV in the barrier (at most 8%) and up to 0.13 eV in the binding energy (29% of that one).", "definitions": "A minimum counts if the guest has pulled none of the sheet's atoms from its place and lies within 4.2 Å of the defect's axis, or else only where no other was found. A landing is the lowest such one that an atom dropped from that side relaxed into, which can lie within the sheet, or at which the proposed paths stopped at over 0.5 Å from the middle on that side, if the way from there has the same top. A barrier is the path's top over that landing, so it leaves out the energy to get away again afterwards. The binding energy is the free atom's and the empty sheet's, less that of the deepest minimum that counts, which needn't lie on the path. A height is over the sheet's middle plane, as that lies about the atom. The solid metal is fcc Pt.", "empty_sheet": {"cell": "C66H6", "unstrained_lattice_constant_A": 2.455, "faces_are_alike": true, "widest_straight_channel_radius_to_the_nuclei_A": 1.82, "buckling_A": 0.02, "cell_moment_muB": {"r²SCAN+rVV10": 0.0, "HSE06+rVV10": 0.0, "rev-vdW-DF2": 0.0, "RPBE": 0.0}, "work_function_of_the_upper_face_eV": 4.26, "about": "This is the lowest form that was found from starts near the plain cut. One whose atoms have hopped to other sites could be lower.", "largest_move_as_the_opening_relaxed_A": 0.13}, "free_atom_moment_muB": {"r²SCAN+rVV10": 2.0, "HSE06+rVV10": 2.0, "rev-vdW-DF2": 2.0, "RPBE": 2.0}, "energies": {"barrier_from_above_eV": {"r²SCAN+rVV10": 0.99, "HSE06+rVV10": 1.27, "rev-vdW-DF2": 0.97, "RPBE": 1.13}, "binding_energy_eV": {"r²SCAN+rVV10": 2.26, "HSE06+rVV10": 2.06, "rev-vdW-DF2": 2.35, "RPBE": 1.66}, "top_over_the_free_atom_eV": {"r²SCAN+rVV10": -1.27, "HSE06+rVV10": -0.79, "rev-vdW-DF2": -1.38, "RPBE": -0.53}, "deepest_minimum_over_the_solid_metal_eV": {"r²SCAN+rVV10": 3.85}, "top_over_the_solid_metal_eV": {"r²SCAN+rVV10": 4.84}, "deepest_minimum_over_an_adatom_on_the_perfect_sheet_eV": {"r²SCAN+rVV10": -0.51, "HSE06+rVV10": -0.46, "rev-vdW-DF2": -0.5, "RPBE": -0.57}, "top_over_an_adatom_on_the_perfect_sheet_eV": {"r²SCAN+rVV10": 0.48, "HSE06+rVV10": 0.81, "rev-vdW-DF2": 0.47, "RPBE": 0.56}}, "agreement": {"barrier_from_above": "The 4 functionals span 0.30 eV (30% of r²SCAN+rVV10's value), and agree on the sign.", "binding_energy": "The 4 functionals span 0.69 eV (31% of r²SCAN+rVV10's value), and agree on the sign.", "top_over_the_free_atom": "The 4 functionals span 0.85 eV (67% of r²SCAN+rVV10's value), and agree on the sign."}, "rates": {"about": "log₁₀ of the passages a second of an atom at the upper landing, by Arrhenius's law with an assumed, and not calculated, attempt frequency of 10¹³ per second. It leaves out getting away on the far side, and the atom's leaving by easier ways.", "at_100_C": {"r²SCAN+rVV10": -0.4, "HSE06+rVV10": -4.2, "rev-vdW-DF2": -0.1, "RPBE": -2.3, "spread_in_decades": 4.1}, "at_400_C": {"r²SCAN+rVV10": 5.6, "HSE06+rVV10": 3.5, "rev-vdW-DF2": 5.7, "RPBE": 4.5, "spread_in_decades": 2.2}}, "landing_from_above": {"height_A": 2.04, "nearest_neighbours_A": {"C": [2.02, 2.08]}, "guest_hirshfeld_moment_muB": 0.0, "guest_bader_charge_e": -0.02, "largest_move_of_a_sheet_atom_A": 0.41, "cell_moment_muB": {"r²SCAN+rVV10": 0.0, "HSE06+rVV10": 0.0, "rev-vdW-DF2": 0.0, "RPBE": 0.0}, "work_function_of_the_upper_face_eV": 4.19}, "top_of_the_path": {"height_A": -0.28, "nearest_neighbours_A": {"H": [1.84], "C": [2.06, 2.28]}, "guest_hirshfeld_moment_muB": 0.0, "guest_bader_charge_e": 0.1, "largest_move_of_a_sheet_atom_A": 1.76, "cell_moment_muB": {"r²SCAN+rVV10": 0.0, "HSE06+rVV10": 0.0, "rev-vdW-DF2": 0.0, "RPBE": 0.0}, "work_function_of_the_upper_face_eV": 4.16, "energy_of_bending_the_sheet_alone_eV": 2.22}, "path": {"about": "From above to below, in r²SCAN+rVV10, without the finer mesh. Energies count from the landing from above, and the images' include the smearing's entropy.", "steps": [{"minimum_eV": 0.0, "height_A": 2.04, "nearest_neighbours_A": {"C": [2.02, 2.08]}}, {"hop": "climbed", "top_eV": 0.53, "images_height_A": [2.04, 1.86, 1.93, 1.51, 1.01], "images_eV": [0.0, 0.18, 0.07, 0.53, 0.38], "images_cell_moment_muB": [0.0, 0.0, 0.0, 2.0, 0.0], "its_dips_relaxed": [{"minimum_eV": 0.0, "height_A": 2.05, "nearest_neighbours_A": {"C": [2.02, 2.08]}}]}, {"minimum_eV": 0.38, "height_A": 1.01, "nearest_neighbours_A": {"C": [2.06, 2.06]}}, {"hop": "climbed", "top_eV": 1.01, "images_height_A": [1.01, 0.02, 0.0, -0.28, -1.96, -1.76, -1.77, -1.9, -1.01], "images_eV": [0.38, 0.16, 0.16, 1.01, 0.03, 0.3, 0.42, 0.1, 0.38], "images_cell_moment_muB": [0.0, 0.0, 0.0, 0.0, 0.0, 0.0, 0.0, 0.0, 0.0], "its_dips_relaxed": [{"minimum_eV": 0.16, "height_A": -0.0, "nearest_neighbours_A": {"C": [2.04, 2.04]}}, {"minimum_eV": 0.0, "height_A": -2.05, "nearest_neighbours_A": {"C": [2.02, 2.08]}}]}, {"minimum_eV": 0.38, "height_A": -1.01, "nearest_neighbours_A": {"C": [2.06, 2.06]}}, {"hop": "a copy of another by symmetry", "top_eV": 0.53, "images_height_A": [-1.01, -1.51, -1.93, -1.86, -2.04], "images_eV": [0.38, 0.53, 0.07, 0.18, 0.0], "images_cell_moment_muB": [0.0, 2.0, 0.0, 0.0, 0.0], "its_dips_relaxed": [{"minimum_eV": 0.0, "height_A": -2.05, "nearest_neighbours_A": {"C": [2.02, 2.08]}}]}, {"minimum_eV": 0.0, "height_A": -2.04, "nearest_neighbours_A": {"C": [2.02, 2.08]}}], "crosses_this_far_from_the_axis_A": 1.0}, "structures": {"about": "Cartesian positions in Å, from r²SCAN+rVV10, of the guest and of 24 of the sheet's atoms about its way.", "cell": [[14.728, 0.0, 0.0], [-7.364, 12.755, 0.0], [0.0, 0.0, 14.0]], "empty": ["C -1.22 3.55 0.00", "C 0.00 2.89 -0.01", "C 2.47 -2.83 0.00", "C 2.51 -1.45 0.00", "C 2.51 1.45 -0.01", "C 3.69 0.72 0.00", "C 1.22 3.55 -0.01", "C 2.47 2.83 -0.01", "C 3.69 -0.72 0.00", "C -3.69 0.72 0.00", "C -2.47 -2.83 0.01", "C -1.22 -3.55 0.01", "C -3.69 -0.72 0.00", "C -2.51 -1.45 0.01", "C -2.50 1.45 0.00", "C -2.47 2.83 0.00", "C 0.00 -2.89 0.01", "C 1.22 -3.55 0.00", "H -1.57 -0.91 0.01", "H -1.57 0.91 0.00", "H 0.00 1.82 -0.01", "H 1.57 0.91 -0.01", "H 1.57 -0.91 0.00", "H 0.00 -1.82 0.01"], "landing_from_above": ["Pt 2.95 -0.95 2.28", "C -1.22 3.56 -0.15", "C 0.00 2.90 -0.19", "C 2.46 -2.87 0.24", "C 2.45 -1.44 0.38", "C 2.51 1.45 0.02", "C 3.69 0.74 0.10", "C 1.22 3.56 -0.14", "C 2.47 2.84 -0.10", "C 3.69 -0.70 0.35", "C -3.68 0.72 -0.06", "C -2.47 -2.83 0.06", "C -1.21 -3.56 0.10", "C -3.68 -0.72 -0.01", "C -2.50 -1.45 0.02", "C -2.50 1.45 -0.11", "C -2.47 2.83 -0.13", "C 0.00 -2.91 0.24", "C 1.22 -3.57 0.17", "H -1.56 -0.91 0.01", "H -1.57 0.91 -0.11", "H 0.01 1.82 -0.25", "H 1.58 0.92 0.11", "H 1.55 -0.93 0.06", "H -0.01 -1.84 0.42"], "top_of_the_path": ["Pt 0.96 -0.29 -0.08", "C -1.23 3.56 -0.19", "C -0.02 2.90 -0.21", "C 2.47 -2.84 0.20", "C 2.48 -1.46 0.65", "C 2.45 1.40 0.28", "C 3.70 0.69 0.33", "C 1.20 3.54 -0.07", "C 2.43 2.80 0.05", "C 3.73 -0.72 0.44", "C -3.70 0.73 -0.18", "C -2.47 -2.82 -0.15", "C -1.21 -3.51 -0.12", "C -3.69 -0.71 -0.16", "C -2.51 -1.43 -0.13", "C -2.52 1.46 -0.25", "C -2.49 2.84 -0.21", "C 0.03 -2.85 -0.21", "C 1.24 -3.53 0.02", "H -1.57 -0.90 -0.04", "H -1.59 0.92 -0.33", "H 0.01 1.82 -0.34", "H 1.62 1.05 1.00", "H 2.01 -1.34 1.65", "H 0.07 -1.88 -0.78"]}, "run_times": ["relaxation with r²SCAN+rVV10 in our DFT code (2 atoms): 4 s on 8 vCPUs (AMD EPYC).", "starting structures, relaxed by the learned potential PET-MAD-S 1.6 (72 atoms): 65 s on 4 vCPUs (AMD EPYC).", "r²SCAN+rVV10 relaxations in our DFT code, with searches for lower electronic states, 11 runs (72 to 73 atoms): 57 to 389 s each on 16 vCPUs (AMD EPYC).", "a search for resting places and paths, by the learned potential PET-MAD-S 1.6 (73 atoms): 293 s on 8 vCPUs (AMD EPYC).", "r²SCAN+rVV10 climbing elastic band in our DFT code, with a search for lower electronic states at its top, 2 runs (73 atoms): 2,073 to 5,851 s each on 16 vCPUs (AMD EPYC).", "single points in our DFT code, with searches for lower electronic states, by r²SCAN+rVV10, rev-vdW-DF2, RPBE, 4 runs (1 to 73 atoms): 229 to 899 s each on 16 vCPUs (AMD EPYC, Intel Xeon).", "HSE06+rVV10 single point in our DFT code, started from r²SCAN+rVV10's, with searches for lower electronic states, 3 runs (1 to 73 atoms): 41 to 46 s each on one H200.", "single points in our DFT code, with searches for lower electronic states, by r²SCAN+rVV10 (72 atoms): 177 s on 16 vCPUs (AMD EPYC).", "HSE06+rVV10 single point in our DFT code, started from r²SCAN+rVV10's, with searches for lower electronic states (72 atoms): 27 s on one H100.", "r²SCAN+rVV10 relaxation of the solid metal in our DFT code (1 atoms): 10 s on 8 vCPUs (AMD EPYC)."]}